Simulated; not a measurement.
{"formula": "CuScHfS4", "space_group": "Imma", "property": "point defect", "of": {"defect": "Hf on Sc's site"}, "method": {"name": "r²SCAN supercell at one k-point, searched from several starting structures in PBEsol, corrected for its size, and set against HSE06's band edges", "program": "VASP 6.6.1, with our DFT code for the band edges and the permittivity, and pydefect 0.10.1 for the correction"}, "notes": ["Only the nearest neighbours are listed, so longer bonds may be left out.", "The remaining notes are on the crystal's structure and ground state.", "r²SCAN puts Cu's and Ag's filled d levels too high, so such a compound's gap is typically 0.6 to 1.1 eV too narrow, and can close."], "caution": "Some of these results are doubtful; see the notes after them.", "structure": {"cell": {"a": 7.343, "b": 7.343, "c": 10.401}, "sites": [["Cu", "4e", 0, 0.25, 0.6202], ["Sc", "4a", 0, 0, 0], ["Hf", "4c", 0.25, 0.25, 0.25], ["S", "8h", 0, 0.0076, 0.2493], ["S", "8i", 0.2442, 0.25, 0.0066]], "relaxed_in": "r²SCAN", "starting_structure": "a calculated one from the Alexandria database"}, "values": {"host_band_gap_eV": 0.9, "stable_charges": [1, 0], "further_charges_may_be_stable": true, "transition_levels": [{"charges": "+1/0", "above_valence_band_eV": 0.89, "below_conduction_band_eV": 0.01, "kind": "shallow donor"}], "formation_energy_with_fermi_level_at_valence_band_top_eV": {"+1": -1.1, "0": -0.21}, "formation_energy_with_fermi_level_in_mid_gap_eV": -0.65, "growth_for_these_energies": {"favours_the_defect": "most", "chemical_potentials_from_elements_at_0_K_eV": {"Hf": -2.68, "Sc": -3.44}, "in_equilibrium_with": ["elemental Cu", "solid HfS₂ from the Materials Project"]}, "opposite_growth": {"chemical_potentials_from_elements_at_0_K_eV": {"Hf": -5.04, "Sc": -5.06}, "in_equilibrium_with": ["solid CuScS₂ from the Materials Project", "solid Sc₂S₃ from the Materials Project", "solid Cu₂ScS₄ from our own calculations"], "adds_to_formation_energy_eV": 0.74}}, "ground_state": {"method": "r²SCAN", "program": "our DFT code", "energy_above_hull_meV_per_atom": 0, "magnetic_order": "none"}, "notes_on_the_results": {"notes": ["Its formation energy is below zero at every Fermi level, so either the crystal takes up this defect in bulk, or a competing phase that would limit it isn't listed.", "Charges from +1 to −1 were calculated, in a supercell of 56 atoms whose images lie 10.4 Å apart. There, at one mean-value k-point, away from Γ, VASP relaxed ten defect structures with PBEsol, and then, with r²SCAN, the best at each charge that the defect held. A relaxation stops, often at its first step in the second functional, once it is predicted to gain under 4 meV more in the first or 8 meV in the second, and that gain is counted. One that runs out of steps may have up to 50 meV left. The size correction (after Kumagai and Oba) uses a static permittivity of 18 to 27 by axis, from our DFT code's perturbation theory with r²SCAN. That functional gives this crystal a direct gap of only 0.18 eV, so the permittivity is a rough one, from a coarse k-mesh that avoids the points of high symmetry.", "Aligned by the mean electrostatic potential, HSE06's valence-band top lies 0.51 eV below r²SCAN's, and its conduction-band bottom 0.19 eV above r²SCAN's, whose gap is 0.20 eV with the supercell's settings. These values leave out spin–orbit coupling, which hardly changes the ground state's gap. Unless it is said below, a deep level stays put while those edges move, so its depth changes by that edge's shift.", "The level (+1/0) is shallow: no deeper state of its electron was found by a search that began in PBEsol, and a hydrogen-like model with a calculated band mass of 0.22 free-electron masses binds it by under 0.01 eV.", "At a charge of +1, it has 6 S at 2.54 Å, where Sc had 6 S at 2.57 to 2.59 Å.", "Where Hf has a partly filled d or f shell, its levels are less sure, since r²SCAN misplaces such a shell. At a charge of −1 the extra electrons spread widely from each of the search's usual starting structures that settled in PBEsol, whose conduction band lies too low. So four distorted starting structures were relaxed again at a k-point where that band lies 0.60 eV higher. None gave a settled structure with those electrons localised in the gap. A DX centre isn't ruled out."], "on_the_method": {"known_error": "This sort of defect wasn't checked systematically, but donors' levels deeper than 0.1 eV were 0.4 eV from measured ones on average, and anion vacancies' 0.6 eV; formation energies were 0.5 eV off for Schottky and Frenkel pairs, nearly all in halides, and a like calculation of neutral oxygen vacancies was 0.8 eV off."}}, "run_times": {"this_property": ["Our DFT code, r²SCAN single point (14 atoms, 3×3×3 k-mesh): 8 s on 4 vCPUs (Intel Xeon).", "Our DFT code, HSE06 single point, 2 runs (14 atoms, 4×4×4 k-mesh): 56 to 70 s each on 16 vCPUs (Intel Xeon).", "Our DFT code, HSE06 single point with band energies (14 atoms, 4×4×4 k-mesh, bands at 4 k-points): 2.4 min on 16 vCPUs (Intel Xeon).", "Our DFT code, r²SCAN single point with band energies (14 atoms, 4×4×4 k-mesh, bands at 4 k-points): 14 s on 4 vCPUs (Intel Xeon).", "Our DFT code, r²SCAN DFPT permittivity and Born charges with their ground state (14 atoms, 3×3×3 k-mesh): 2.5 min on 16 vCPUs (Intel Xeon).", "Our DFT code, r²SCAN DFPT Γ-point phonons with their ground state (14 atoms, 3×3×3 k-mesh): 11 min on 16 vCPUs (Intel Xeon).", "pydefect, finite-size charge corrections, 9 runs: 1 to 2 s each on 4 vCPUs (AMD EPYC), summing to 15 s.", "Its runs, timed or not, include those on the perfect crystal, and any on an element, but not those behind its hull of competing phases."]}}